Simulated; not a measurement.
{"material": "amorphous SiO₂/largely crystalline HfO₂ with an oxide layer of 50% Dy and 50% Ra", "family": "dipole layers between amorphous silica and largely crystalline hafnia", "design": {"dopant": "Dy", "codopant": "Ra", "share": 50}, "added_cations_1e14_per_cm2": {"Dy": 3.63, "Ra": 3.63}, "method": "Learned potentials made this structure. NEP89 quenched the two films, and PET-MAD relaxed them, and then, with every mass set to 25 u, melted the middle of the stack at 5000 K, held it at 3200 K for 4.5 ps, cooled it to 1400 K in 9 ps and then to 100 K, and relaxed it. r²SCAN in our DFT code at 500 eV (PAW, Γ point, dipole correction) then relaxed it for up to 12 steps, towards 0.12 eV/Å. Atoms tagged 0 stayed where the potentials put them, and those tagged 2 moved as one body. The undoped stacks' and crystalline oxides' values were calculated beforehand in our DFT code, with the same PAW files. A threshold shift is the vacuum step of a blank, which is the same stack with a layer of HfO₂, less this stack's. The learned potential is poor for open 4f shells, so it melted Y in place of Dy, and only the DFT relaxation tells the two apart. There Dy is trivalent, with its 4f electrons held in the core, so their levels are left out of the gap.", "check_against_measurements": "This method missed its check: for six elements, differences between mean shifts were 0.32 V off, where 0.25 was allowed and predicting no change gives 0.44. That supports a large change's direction, and not its size. The other quantities are unchecked. Measured with Dy alone, in other stacks: about −0.25 V from a 1 nm cap, of which an unknown share reached the interface (Van Elshocht et al., Journal of Vacuum Science and Technology B 27, 209, 2009). No measured shift was compared for Ra.", "limits": "There is no silicon channel, gate metal or fixed charge, and the layer was put at the interface by hand. The potentials have no explicit long-range electrostatics. PET-MAD's energies favour large dipoles more than r²SCAN's do, so it probably exaggerates differences between layers. The slab's free faces can set its gap. The melt's height is fixed by an assumed volume for each oxide, which the added thickness mostly repeats.", "note": "This is one small glass. Its step scatters from glass to glass by 0.6 to 1.2 V, depending on the layer, so only the mean of many is a prediction. A state's shares are as our DFT code divides it among the atoms, and another division would give other shares.", "caution": "Some of these results are doubtful; see the notes after them.", "zero_of_the_shifts": "The blank only adds HfO₂ to HfO₂, which should shift nothing, yet its vacuum step lies 0.26 ± 0.05 V from that of the stack with no layer, for an unknown cause. So the zero of these shifts is unsure by about that much, and those from the blank were mostly more negative than the measured ones.", "threshold_shift_of_all_cells_V": {"mean": -0.805, "standard_error": 0.084, "cells": 126, "mean_from_the_stack_with_no_layer": -0.534}, "r2SCAN": {"vacuum_step_hafnia_less_silica_eV": -0.007, "slab_gap_eV": 3.41, "highest_filled_state_shares": {"O": 0.95, "Si": 0.0, "Hf": 0.05, "Dy": 0.0, "Ra": 0.0}, "lowest_empty_state_shares": {"O": 0.64, "Si": 0.06, "Hf": 0.04, "Dy": 0.2, "Ra": 0.06}, "threshold_shift_V": -1.818, "largest_force_left_eV_per_angstrom": 0.223, "dopants": {"Dy": {"effective_coordination_number": 4.32, "oxygen_bond_angstrom": 2.222, "share_of_its_oxygens_on_Si": 0.77, "share_of_its_oxygens_on_Hf": 0.15}, "Ra": {"effective_coordination_number": 6.17, "oxygen_bond_angstrom": 2.79, "share_of_its_oxygens_on_Si": 0.14, "share_of_its_oxygens_on_Hf": 0.86}}, "Si_O_Si_bridges": 42, "oxygens_on_one_Si": 12, "O_O_bonds": 0}, "structure_from_the_learned_potentials": {"cell_angstrom": [10.5, 10.5, 30.0], "elements": "O Si O O O O O O Si Si O O O Si O O O Si O O Si O O O Si Si O Si Si Si Si O O O O O O Si Si O Si O Si O O O O O Si Si O O O Si O O O Si O O Si O Si O O Si Si O O O O O Hf O O O Hf O O O O O O O O O Hf O Hf O O O O O O O Hf O O O O O Hf O Hf O O O Hf O Hf Hf Hf O O O Hf O Hf Hf O O O Hf Hf O Hf O Hf O O Hf O O O Hf O Hf Hf Hf O Hf O O Dy Ra O O Ra O Dy O Dy O Ra Ra O O O O O Dy", "tags": "110000110001111101010001101100011000100010010101110001001001010101101000212111222211222212122122111221111212222212121111211221222122111112122111111111111111111111", "positions_angstrom": [[8.354, 2.826, 11.99], [0.687, 1.234, 9.426], [7.84, 9.416, 5.846], [8.157, 5.403, 7.635], [1.144, 0.239, 6.092], [3.814, 4.537, 5.833], [5.946, 8.704, 10.509], [6.476, 0.89, 10.012], [5.002, 1.686, 6.368], [2.759, 5.348, 6.796], [5.724, 2.92, 5.622], [1.585, 0.364, 10.46], [4.097, 10.367, 9.85], [3.089, 0.378, 11.035], [6.133, 6.871, 12.378], [5.637, 5.954, 10.064], [7.448, 3.324, 9.143], [10.2, 5.527, 11.278], [1.737, 1.59, 8.214], [0.012, 4.225, 12.224], [8.158, 5.497, 6.007], [0.932, 2.723, 5.894], [3.029, 6.828, 6.214], [9.223, 5.028, 10.038], [9.927, 1.088, 14.178], [9.995, 9.21, 8.898], [9.689, 8.705, 10.384], [9.96, 2.728, 11.795], [6.322, 9.556, 6.412], [4.019, 7.942, 6.83], [8.679, 4.283, 8.685], [3.68, 7.177, 11.08], [1.162, 6.111, 10.85], [1.177, 5.092, 6.694], [6.14, 9.698, 8.03], [0.122, 8.522, 5.849], [0.311, 6.335, 14.687], [4.744, 5.787, 8.692], [5.435, 4.437, 6.076], [9.903, 0.354, 8.947], [2.647, 5.998, 11.563], [5.652, 0.36, 5.751], [0.051, 3.935, 6.472], [5.5, 3.353, 12.554], [9.838, 3.474, 7.867], [5.089, 3.251, 10.03], [8.956, 8.503, 7.885], [3.12, 10.002, 12.38], [1.402, 7.235, 13.915], [6.167, 2.326, 9.259], [4.578, 7.365, 8.266], [5.369, 8.294, 5.998], [9.338, 4.465, 5.518], [5.323, 7.292, 11.063], [8.583, 6.984, 5.607], [2.973, 9.179, 6.739], [0.046, 2.455, 10.302], [1.333, 9.26, 6.696], [5.412, 1.902, 7.913], [3.327, 4.54, 11.416], [9.041, 8.372, 6.264], [3.45, 1.895, 11.536], [1.845, 1.586, 6.595], [0.158, 1.683, 12.822], [5.596, 4.886, 7.639], [4.314, 3.245, 11.455], [5.662, 10.016, 9.553], [3.397, 1.702, 6.185], [9.212, 2.37, 14.962], [3.217, 5.222, 8.378], [0.969, 8.95, 8.253], [6.674, 5.241, 5.378], [6.551, 7.713, 24.196], [5.318, 1.243, 18.482], [0.007, 5.975, 24.569], [4.086, 9.622, 20.932], [7.799, 9.203, 18.705], [0.884, 2.108, 19.643], [2.449, 9.471, 24.616], [5.254, 9.462, 24.566], [2.767, 4.215, 22.792], [0.048, 4.226, 22.606], [4.3, 7.634, 18.988], [0.673, 0.374, 14.95], [2.449, 5.965, 24.61], [8.023, 0.716, 22.805], [6.549, 0.714, 24.192], [7.695, 9.467, 24.622], [3.11, 5.836, 19.214], [0.054, 0.718, 22.609], [4.433, 4.352, 18.842], [10.499, 2.478, 24.56], [2.773, 0.716, 22.801], [3.32, 10.165, 17.822], [5.304, 7.708, 22.607], [8.026, 7.72, 22.811], [2.954, 9.144, 19.422], [1.868, 4.558, 19.971], [2.365, 8.114, 14.931], [5.297, 4.212, 22.6], [2.443, 2.47, 24.611], [6.865, 7.353, 18.677], [5.505, 0.962, 20.51], [1.718, 7.398, 19.536], [5.142, 0.271, 16.747], [0.056, 7.732, 22.616], [0.688, 8.472, 13.131], [8.02, 4.222, 22.799], [3.887, 5.965, 23.083], [7.69, 2.467, 24.611], [9.138, 5.97, 23.095], [1.3, 4.219, 24.189], [2.345, 9.994, 14.191], [5.302, 0.709, 22.604], [9.378, 7.792, 18.85], [5.252, 5.958, 24.561], [5.712, 7.523, 20.49], [9.643, 5.981, 20.818], [0.013, 7.878, 20.548], [8.302, 5.826, 18.994], [5.248, 2.466, 24.558], [1.143, 9.733, 20.121], [6.544, 9.513, 20.204], [1.305, 7.72, 24.199], [1.3, 0.719, 24.194], [8.574, 5.766, 16.784], [3.889, 9.466, 23.088], [7.695, 5.964, 24.62], [9.133, 2.471, 23.086], [4.188, 2.438, 20.92], [0.005, 9.478, 24.58], [3.884, 2.466, 23.081], [9.701, 4.345, 18.737], [9.317, 2.428, 21.033], [4.286, 5.992, 20.973], [0.097, 3.934, 20.434], [9.234, 9.38, 21.015], [6.545, 4.215, 24.188], [10.214, 0.695, 20.412], [9.142, 9.471, 23.1], [2.774, 7.718, 22.804], [5.697, 4.162, 20.419], [6.881, 4.502, 18.623], [2.764, 5.83, 17.268], [7.07, 2.233, 13.874], [0.766, 7.437, 16.997], [6.708, 9.602, 17.075], [2.404, 6.245, 13.136], [2.711, 2.546, 18.038], [8.727, 0.101, 13.656], [9.2, 8.667, 12.357], [9.143, 6.408, 12.156], [9.29, 4.795, 15.057], [6.765, 2.448, 20.464], [7.943, 2.387, 17.772], [5.53, 6.036, 16.605], [7.422, 4.461, 14.113], [6.888, 5.894, 20.73], [3.808, 0.18, 15.203], [6.115, 1.734, 15.758], [9.087, 0.273, 18.77], [7.146, 4.945, 12.011]]}, "structure_after_r2SCAN": {"cell_angstrom": [10.5, 10.5, 30.0], "elements": "O Si O O O O O O Si Si O O O Si O O O Si O O Si O O O Si Si O Si Si Si Si O O O O O O Si Si O Si O Si O O O O O Si Si O O O Si O O O Si O O Si O Si O O Si Si O O O O O Hf O O O Hf O O O O O O O O O Hf O Hf O O O O O O O Hf O O O O O Hf O Hf O O O Hf O Hf Hf Hf O O O Hf O Hf Hf O O O Hf Hf O Hf O Hf O O Hf O O O Hf O Hf Hf Hf O Hf O O Dy Ra O O Ra O Dy O Dy O Ra Ra O O O O O Dy", "tags": "110000110001111101010001101100011000100010010101110001001001010101101000212111222211222212122122111221111212222212121111211221222122111112122111111111111111111111", "positions_angstrom": [[8.399, 2.751, 11.914], [0.713, 1.205, 9.433], [7.84, 9.416, 5.846], [8.157, 5.403, 7.635], [1.144, 0.239, 6.092], [3.814, 4.537, 5.833], [5.94, 8.67, 10.497], [6.5, 0.866, 9.994], [5.002, 1.686, 6.368], [2.759, 5.348, 6.796], [5.724, 2.92, 5.622], [1.606, 0.319, 10.455], [4.11, 10.366, 9.892], [3.093, 0.353, 11.093], [6.134, 6.8, 12.36], [5.628, 5.932, 10.049], [7.448, 3.324, 9.143], [10.204, 5.492, 11.286], [1.737, 1.59, 8.214], [0.01, 4.179, 12.228], [8.158, 5.497, 6.007], [0.932, 2.723, 5.894], [3.029, 6.828, 6.214], [9.264, 5.006, 10.016], [10.13, 1.015, 14.051], [9.995, 9.21, 8.898], [9.724, 8.677, 10.37], [10.0, 2.685, 11.73], [6.322, 9.556, 6.412], [4.019, 7.942, 6.83], [8.679, 4.283, 8.685], [3.681, 7.159, 11.074], [1.178, 6.071, 10.899], [1.177, 5.092, 6.694], [6.14, 9.698, 8.03], [0.122, 8.522, 5.849], [0.22, 6.373, 14.534], [4.744, 5.787, 8.692], [5.435, 4.437, 6.076], [9.903, 0.354, 8.947], [2.664, 5.991, 11.623], [5.652, 0.36, 5.751], [0.051, 3.935, 6.472], [5.513, 3.265, 12.583], [9.838, 3.474, 7.867], [5.108, 3.226, 10.064], [8.956, 8.503, 7.885], [3.2, 10.009, 12.454], [1.387, 7.282, 13.934], [6.174, 2.311, 9.27], [4.578, 7.365, 8.266], [5.369, 8.294, 5.998], [9.338, 4.465, 5.518], [5.326, 7.255, 11.069], [8.583, 6.984, 5.607], [2.973, 9.179, 6.739], [0.102, 2.477, 10.236], [1.333, 9.26, 6.696], [5.412, 1.902, 7.913], [3.366, 4.537, 11.48], [9.041, 8.372, 6.264], [3.41, 1.895, 11.529], [1.845, 1.586, 6.595], [0.263, 1.612, 12.665], [5.596, 4.886, 7.639], [4.319, 3.212, 11.493], [5.662, 9.994, 9.567], [3.397, 1.702, 6.185], [9.393, 2.294, 14.794], [3.217, 5.222, 8.378], [0.969, 8.95, 8.253], [6.674, 5.241, 5.378], [7.248, 7.133, 24.203], [6.06, 0.716, 18.457], [0.705, 5.394, 24.576], [4.745, 8.93, 20.911], [8.391, 8.636, 18.605], [1.358, 1.573, 19.438], [3.146, 8.89, 24.624], [5.951, 8.882, 24.573], [3.465, 3.635, 22.8], [0.746, 3.646, 22.613], [4.894, 7.006, 18.96], [0.898, 0.426, 14.873], [3.147, 5.385, 24.617], [8.721, 0.136, 22.812], [7.247, 0.134, 24.2], [8.393, 8.887, 24.629], [3.737, 5.213, 19.299], [0.752, 0.137, 22.616], [5.183, 3.84, 18.935], [11.197, 1.898, 24.567], [3.471, 0.135, 22.808], [4.035, 9.622, 17.877], [6.002, 7.127, 22.614], [8.724, 7.14, 22.818], [3.57, 8.53, 19.392], [2.565, 3.902, 20.123], [2.27, 8.066, 15.068], [5.994, 3.632, 22.607], [3.141, 1.89, 24.618], [7.471, 6.778, 18.676], [6.196, 0.388, 20.501], [2.314, 6.796, 19.461], [5.726, -0.206, 16.765], [0.754, 7.151, 22.624], [0.804, 8.488, 13.03], [8.718, 3.641, 22.806], [4.585, 5.384, 23.09], [8.388, 1.887, 24.618], [9.836, 5.39, 23.102], [1.997, 3.639, 24.196], [2.568, 9.922, 14.347], [6.0, 0.129, 22.612], [9.999, 7.247, 18.824], [5.95, 5.378, 24.568], [6.3, 7.0, 20.477], [10.262, 5.43, 20.854], [0.65, 7.34, 20.527], [8.886, 5.302, 19.112], [5.946, 1.885, 24.565], [1.806, 9.172, 20.167], [7.196, 8.945, 20.147], [2.003, 7.14, 24.206], [1.998, 0.139, 24.201], [9.016, 5.133, 16.718], [4.587, 8.886, 23.095], [8.393, 5.383, 24.627], [9.831, 1.89, 23.093], [4.859, 1.83, 20.901], [0.703, 8.898, 24.587], [4.582, 1.886, 23.088], [10.456, 4.014, 18.688], [10.002, 1.87, 21.044], [4.922, 5.446, 21.011], [0.735, 3.378, 20.396], [9.902, 8.822, 21.029], [7.243, 3.634, 24.195], [10.842, 0.138, 20.366], [9.84, 8.89, 23.107], [3.472, 7.138, 22.811], [6.413, 3.561, 20.475], [7.648, 3.831, 18.78], [3.387, 4.895, 17.367], [7.213, 2.076, 13.861], [1.185, 6.134, 17.038], [7.291, 9.091, 16.982], [2.436, 6.283, 13.183], [3.466, 2.01, 18.144], [8.919, 0.014, 13.596], [9.303, 8.598, 12.383], [9.122, 6.341, 12.146], [9.446, 4.61, 14.782], [7.451, 1.825, 20.565], [8.78, 1.9, 17.656], [6.12, 5.322, 16.781], [7.451, 4.325, 14.091], [7.522, 5.385, 20.774], [4.104, -0.057, 15.339], [6.551, 1.329, 15.716], [9.634, -0.289, 18.789], [7.11, 4.86, 12.046]]}, "notes_on_the_results": {"known_limit": "Where our DFT code holds a lanthanide's 4f shell in the core, it uses pslibrary's PAW files with an added f projector. That projector was set by agreement with VASP, so a repeat in VASP isn't wholly independent. "}, "run_times": ["melt and quench of 2 cells with the learned potential PET-MAD, 64 runs (162 atoms): 3,016 to 5,166 s each on 4 vCPUs (AMD EPYC, Intel Xeon).", "r²SCAN relaxation in our DFT code, 126 runs (162 atoms): 286 to 3,027 s each on 16 vCPUs (AMD EPYC, Intel Xeon).", "HSE06 single point in our DFT code, 4 runs (162 atoms): 567 to 840 s each on 16 vCPUs (AMD EPYC)."]}